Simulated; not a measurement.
{"material": "amorphous Sn₄₂In₃₃Zn₂₅ oxide", "family": "amorphous oxide semiconductors", "design": {"base": "Sn", "second": "Zn", "second_percent": 25, "third": "In", "third_percent": 33, "fourth": null, "fourth_percent": 0}, "nominal_atomic_percent": {"In": 12.77, "O": 61.32, "Sn": 16.25, "Zn": 9.67}, "method": "The learned potential PET-MAD-S 1.6 cooled 6 melts of about 99 atoms (starting temperature 3300 to 3900 K) at 72 to 86 K/ps, with its pressure corrected to DFT's, to 45% of their starting temperature, and then to 300 K in a few ps. r²SCAN+rVV10 then relaxed each glass's atoms and volume at 0 K. Springs kept the hot anions from pairing. So fast a quench leaves more disorder than a real glass has, and the composition may really crystallise or unmix. VASP then calculated the cells in r²SCAN+rVV10 at one k-point, without spin. A cell counts as relaxed if no force is over 0.15 eV/Å. A learned potential proposes how the ions follow a strain or a field, and directions in which it slides are pinned. That can leave one cell's modulus a fifth too high. The moduli are Voigt's averages, an upper bound. Neighbours are counted within 1.32 times the cation's usual distance to its three nearest anions, and their means are over the cations. The mean bond length averages each kind of bond's median. The formation energy is from the elements' crystals and molecules, whose runs had their own cutoff and k-meshes, with no correction. The electrons' responses are plain r²SCAN's. ε∞ is from our DFT code, by perturbation theory on a 3×3×3 mesh, with the cells as VASP had relaxed them. The ions' part of κ is VASP's, with Born charges from a finite field at one k-point. The spectrum is VASP's, of independent electrons on a 3×3×3 mesh, with the empty bands raised by HSE06's shift. Tauc's line is fitted where α is 30,000 to 200,000 per cm, and no gap is given where it ends well below the cells' lowest transitions. The index is at 633 nm, from our DFT code's ε∞, with that spectrum's dispersion.", "check_against_measurements": {"summary": "Against measurements on dense films and bulk glasses of oxides and oxynitrides, this method's mean error, and its root-mean-square error in a change, were: density 1% low and 5% (45 cases); Young's modulus 18% low and 21% (29 cases); index 1% high and 3% (34 cases); dielectric constant κ 3% low and 37% (76 cases); Tauc gap 13% low and 23% (31 cases, and 1 with no value). Over amorphous materials of all sorts, they were 1% high and 2% for 50 bond lengths, and 1% high and 13% for 53 coordination numbers. No formation energy or thermal conductivity was compared. Those cases had ε∞ from VASP's finite field at one k-point, so the index and κ with our DFT code's ε∞ haven't been compared with measurements.", "properties": {"density": {"bar": "met", "least_change_taken_as_resolved": "12%"}, "Young's modulus": {"bar": "missed, with an error in a change of 21% (23% among films), against a bar of 11% and 64% for predicting no change", "least_change_taken_as_resolved": "26%"}, "refractive index": {"bar": "missed, with an error in a change of 4.1% among films, against a bar of 3.5% and 19% for predicting no change", "least_change_taken_as_resolved": "7%"}, "dielectric constant κ": {"bar": "missed, with an error in a change of 37% (45% among films), against a bar of 15% and 90% for predicting no change", "least_change_taken_as_resolved": "57%"}, "mean bond length": {"bar": "missed, with an error in a change of 2.7% among films, against a bar of 2% and 22% for predicting no change", "least_change_taken_as_resolved": "4%"}, "mean coordination number": {"bar": "missed, with an error in a change of 13% (15% among films), against a bar of 10% and 69% for predicting no change", "least_change_taken_as_resolved": "17%"}}}, "density_g_per_cm3": {"mean": 6.482, "standard_error": 0.049, "cells": 6}, "youngs_modulus_gpa": {"mean": 112.341, "standard_error": 2.382, "cells": 6}, "refractive_index": {"mean": 2.139, "standard_error": 0.011, "cells": 4}, "static_dielectric_constant": {"mean": 14.728, "standard_error": 0.504, "cells": 4}, "mean_coordination": {"mean": 5.415, "standard_error": 0.027, "cells": 6}, "mean_bond_length_angstrom": {"mean": 2.083, "standard_error": 0.002, "cells": 6}, "formation_energy_ev_per_atom": {"mean": -1.735, "standard_error": 0.008, "cells": 6}, "reuss_lower_bound_on_youngs_modulus_gpa": 100.969, "neighbours": {"In": {"O": {"number": 5.724, "median_distance_angstrom": 2.161}}, "O": {"In": {"number": 1.198, "median_distance_angstrom": 2.161}, "Sn": {"number": 1.501, "median_distance_angstrom": 2.059}, "Zn": {"number": 0.716, "median_distance_angstrom": 2.004}}, "Sn": {"O": {"number": 5.677, "median_distance_angstrom": 2.059}}, "Zn": {"O": {"number": 4.561, "median_distance_angstrom": 2.004}}}, "notes_on_the_results": {"remarks": ["HSE06's highest filled and lowest empty levels at Γ, which may be a defect's, lie 2.27, 2.13, 2.07, 2.20 eV apart in the cells. It puts the six levels on each side of the gap 1.17 eV further apart, on average, than r²SCAN does.", "No Tauc gap is given, since the fitted line ends below the cells' lowest transitions.", "The cells' own indices are 2.108, 2.143, 2.151, 2.155, and those cells' mean density is 6.445 g/cm³."]}, "run_times": ["r²SCAN response to a field in our DFT code, 4 runs (96 to 101 atoms): 26 to 31 s each on one H100."]}